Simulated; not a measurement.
{"property": "XPS core-level shifts at a defect", "host": "bixbyite In₂O₃", "formula": "In2O3", "space_group": "Ia-3", "defect": "Sn on a site of In", "symbol": "Sn_In(+1)", "charge": 1, "series": ["Core-level shifts of the host's atoms around a guest on a site of In in bixbyite In₂O₃"], "method": "Every value is calculated by DFT, and not measured, in the plane-wave PAW program VASP 6.6.1. The cell has 160 sites, on a lattice from r²SCAN in our DFT code, with one mean-value k-point, a cutoff of 410 eV and the PAW files In_d, O and Sn_d. The start is the lowest state of this charge in an earlier search of many sites, shapes and spins, in r²SCAN and HSE06. Its relaxation is in the meta-GGA r²SCAN, as a closed shell. That state's bonds, charges and core levels are used to choose at most three atoms, within 5.5 Å of the defect. On that structure, r²SCAN, the screened hybrid HSE06 and the GGA PBEsol give each one's binding energy as the difference of two total energies (ΔSCF), without and with a whole core hole. Its electron leaves the cell, the valence electrons relax, and the atoms and the other core electrons are held. The hole has no spin, and there is no spin–orbit coupling. Such an energy holds a constant of the PAW file, so only its shift is given, from a reference in the same supercell. Our own code aligns each cell with the perfect one by its far atoms' core levels, and takes out the potential of a charged defect's images, as Kumagai and Oba's point charges (Phys. Rev. B 89, 195205) in the crystal's calculated static permittivity. Bader charges are from critic2, with the smooth valence density summed in the whole density's basins, so they can differ from all-electron ones. The warm-ups start from neutral atoms' density, which in a charged cell draws a harmless warning from VASP's mixer (BRMIX).", "definitions": "A positive shift is to a higher binding energy. It's that between two peaks of one sample, with one Fermi level, in the limit of few defects. A defect that moves the Fermi level also moves all the peaks together, which isn't counted. A charged defect's own potential is counted, with no screening by free carriers or by a nearby defect of the other sign. The initial-state part is from the Kohn–Sham core level in the ground state, and the screening part is the rest, which is negative where the electrons screen the hole better than at the reference. The final state is the one that an SCF with a closed shell reached, and there are no satellites, widths or intensities. Few atoms lie beside a dilute defect, so a shift doesn't show that its peak could be seen. A small v is a vacancy.", "lab_check": "This method missed its lab check, whose mark was a mean miss of 25%. On 36 shifts of a host's atom with one or two known bonds changed, r²SCAN's mean miss was 0.63 eV, or 56% of the measured shifts' mean size (59% in HSE06 and 52% in PBEsol). Of the 34 that were measured at 0.3 eV or more, it gave 33 the right sign and 1 almost no shift, but it gave the smaller shift of Si–H in silicon the wrong sign. All are lines of O, C, Si, Ge or As, so no metal's line was checked, and none was measured at a lone defect in a bulk crystal. They are of the same bond at a surface, at an interface or in a film, where its strain, screening and charge differ. Our shift was too large in 13 of the 14 where our defect was charged (mostly O–H), and too small in 15 of the 22 where it was neutral. On 6 shifts between two forms of a guest, mostly in heavily doped or implanted samples, r²SCAN's mean miss was 2.55 eV (89%), with every sign right. Most of that miss is from two shifts in SiO₂ between forms of opposite charge, which it made about 2.5 times too large.", "known_error": "In our tests in r²SCAN, a cell about twice as large moved 35 shifts at 16 charged defects by a mean 0.02 eV (1.5% of their mean size) and at most 0.08, and 12 shifts at 6 neutral ones by a mean 0.04 eV (6%) and at most 0.15, at a deep defect in silicon. A cutoff of 600 eV with harder PAW files for the light elements moved 20 shifts by a mean 0.01 eV (0.7%). Like atoms' core levels in the perfect cells differ by up to 0.04 eV, and mostly by under 0.01, so a shift of under 0.1 eV means little. Searching 61 defects again, with three times the random moves, found a lower state at 7 of their 183 stable charges (4%).", "notes": ["Sn's own line isn't given, as this defect is the reference for Sn's other forms in this crystal."], "lines": [{"line": "O 1s", "atom": "O5", "which": "the O whose bonds the defect changes most, or one of several such, which is on or near a site of its own, 2.1 Å from the nearest part of the defect", "neighbours_in_r²SCAN": "1 Sn at 2.09 Å and 3 In at 2.17 to 2.27 Å", "Bader_charge_in_r²SCAN_e": -1.29, "against": "the line of O in the perfect crystal", "shift_eV": {"r²SCAN": 0.68, "HSE06": 0.7, "PBEsol": 0.64}, "agreement_between_methods": "The three methods agree on the sign. They span 0.06 eV, or 9% of their mean size.", "parts_in_r²SCAN_eV": {"initial_state": 0.66, "screening": 0.02}, "alignment_and_images_included_in_r²SCAN_eV": 0.3, "reference_sites_in_r²SCAN": [{"neighbours": "4 In at 2.13 to 2.23 Å", "Bader_charge_e": -1.29}]}, {"line": "In 3d", "atom": "In12", "which": "of the In at and around the defect, the one with the largest initial-state shift, which is on or near a site of its own, 3.4 Å from the nearest part of the defect", "neighbours_in_r²SCAN": "6 O at 2.12 to 2.27 Å", "Bader_charge_in_r²SCAN_e": 1.93, "against": "the line of In on the same kind of site in the perfect crystal", "shift_eV": {"r²SCAN": 0.43, "HSE06": 0.44, "PBEsol": 0.41}, "shift_from_the_mean_line_of_all_its_sites_eV": {"r²SCAN": 0.45, "HSE06": 0.46, "PBEsol": 0.43}, "agreement_between_methods": "The three methods agree on the sign. They span 0.03 eV, or 7% of their mean size.", "parts_in_r²SCAN_eV": {"initial_state": 0.43, "screening": 0.0}, "alignment_and_images_included_in_r²SCAN_eV": 0.29, "reference_sites_in_r²SCAN": [{"share": 0.25, "neighbours": "6 O at 2.18 Å", "Bader_charge_e": 1.94, "shift_from_the_mean_eV": -0.04}, {"is_this_atom's": true, "share": 0.75, "neighbours": "6 O at 2.13 to 2.23 Å", "Bader_charge_e": 1.93, "shift_from_the_mean_eV": 0.01}]}], "structure_in_r²SCAN": {"shape": "One Sn lies on a 6-fold site of In, with 6 O at 2.09 Å. The site of In that holds Sn is of kind 1 of 2, which has 6 O at 2.18 Å in the perfect crystal.", "largest_force_eV_per_Å": 0.03, "triplet_above_the_closed_shell_at_this_structure_and_k_point_eV": 2.31, "nearest_and_most_shifted_atoms": {"columns": "atom, x, y and z (Å from the defect's middle), Bader charge (e), and initial-state shift (eV; In 3d and O 1s) from its own site in the perfect crystal, or for one of the defect's own atoms from its reference", "rows": ["Sn1 0.000 0.000 0.000 +2.49 –", "O2 -1.367 1.305 -0.891 -1.29 +0.66", "O3 0.891 1.367 1.305 -1.29 +0.66", "O4 1.305 0.891 -1.366 -1.29 +0.66", "O5 1.367 -1.305 0.891 -1.29 +0.66", "O6 -1.305 -0.891 1.366 -1.29 +0.66", "O7 -0.891 -1.366 -1.305 -1.29 +0.66", "In8 2.197 -0.005 2.548 +1.93 +0.43", "In9 -2.197 0.005 -2.548 +1.93 +0.43", "In10 -0.005 -2.549 2.197 +1.93 +0.43", "In11 2.549 2.197 0.005 +1.93 +0.43", "In12 0.005 2.549 -2.197 +1.93 +0.43", "In13 -2.548 -2.197 -0.005 +1.93 +0.43", "In14 -2.891 0.019 2.541 +1.93 +0.34", "In15 -0.019 2.541 2.891 +1.93 +0.34", "In16 -2.541 2.892 0.019 +1.93 +0.34"]}, "primitive_cell_Å": ["5.0785 5.0785 5.0785", "5.0785 -5.0785 -5.0785", "-5.0785 5.0785 -5.0785"], "supercell_matrix": [[-1, 1, 0], [-1, -1, -2], [-1, -2, -1]], "nearest_image_Å": 14.4}, "run_times": ["r²SCAN relaxation in VASP, with core levels and a triplet's single point (160 atoms): 752 s on 16 vCPUs (AMD EPYC).", "r²SCAN relaxation of the perfect cell in VASP, with core levels and Bader charges (160 atoms): 545 s on 16 vCPUs (AMD EPYC).", "r²SCAN single point in VASP, and its Bader charges in critic2, 2 runs (160 atoms): 409 to 965 s each on 16 vCPUs (AMD EPYC).", "r²SCAN single points without a core hole and with each, in VASP, from a semilocal warm-up, 3 runs (160 atoms): 1,425 to 2,514 s each on 16 vCPUs (AMD EPYC).", "HSE06 single point without a core hole, in VASP, from a semilocal warm-up, 2 runs (160 atoms): 1,614 to 2,135 s each on 16 vCPUs (AMD EPYC, Intel Xeon).", "HSE06 single point with a core hole, in VASP, from a semilocal warm-up, 5 runs (160 atoms): 1,408 to 2,764 s each on 16 vCPUs (AMD EPYC, Intel Xeon).", "PBEsol single points without a core hole and with each, in VASP, from a semilocal warm-up, 3 runs (160 atoms): 446 to 1,126 s each on 16 vCPUs (AMD EPYC).", "PBEsol single point without a core hole, in VASP, from a semilocal warm-up (160 atoms): 215 s on 16 vCPUs (AMD EPYC)."]}